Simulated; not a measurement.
{"series": "On InF₃(01-12), BL₃ hands one L to one In atom, and leaves with one of the surface's halogen atoms", "what_changes": "the ligand L", "about": "These values are gathered from the members' own records, and the series may have further members that aren't given here. A pair of members is compared in the methods that have both. The methods disagree on it if two put it in opposite orders, each by more than any stated margin, and it's otherwise too close to tell if one is within that margin. Signs are counted likewise. A percentage is null where the mean size is within the margin. Agreement between methods doesn't show that they're right.", "quantities": [{"quantity": "the barrier from the lowest earlier minimum on the surface to the saddle, in eV", "methods_and_checks": ["A model of a step in thermal atomic layer etching. Materials and reagents are varied systematically, so this pair needn't be a known or workable etch. A star marks what is bound to the surface. Each gas is the one written molecule, though some would condense or form dimers, as those of Al and Ga do strongly. Plane-wave PAW DFT on slabs in the DFT code, with no zero-point terms. A learned potential proposed the structures, r²SCAN+rVV10 converged them, and any other method is a single point on those. This sort missed our check against the temperatures at which chlorosilanes begin to exchange Cl for F on fluoride powders, which tests only an order. Over 14 cases, the path's highest point over the free reagent in r²SCAN+rVV10 put 16 of 22 like pairs (73%) in the measured order, where the mark was 75% and chance gives 50%. No other reagent or sort of surface was tested. Si(CH₃)₄, which doesn't react, lay above SiCl₄ on 5 of the 5 fluorides that have both values, where the mark was 5 of 6. No single step's measured barrier was found. RPBE has no dispersion term, so can put a state that dispersion binds, as it does a large adsorbed molecule, far too high. The methods' agreement is therefore also counted without it. A search with twice the effort and another seed led DFT to a highest saddle or a product over 0.1 eV lower in 8 of 28 repeated cases (by up to 1.19 eV), and to another sort of outcome in 3. On bare oxides alone, it found a lower one in 4 of 7. "], "members": [{"member": "Br", "note": "F* + BBr₃ → Br* + BFBr₂. B goes to a bridging F of the same In atom. The path rises with no saddle."}, {"member": "CH₃", "note": "F* + B(CH₃)₃ → CH₃* + BF(CH₃)₂. B goes to a bridging F of the same In atom. The B–F bond forms before the path's start. Any barrier on the way into that adduct is unknown. In r²SCAN+rVV10 this path's own products lie 0.4 eV above the saddle.", "r²SCAN+rVV10": 0.12, "HSE06-D3(BJ)": 0.11, "rev-vdW-DF2": 0.05, "RPBE": 0.06, "ωB97M-V": 0.13}, {"member": "Cl", "note": "F* + BCl₃ → Cl* + BFCl₂. B goes to a bridging F of the same In atom. DFT also followed a path whose top lies 0.59 eV lower. Its own record lists a doubt. Its saddle is very loose, or another motion's.", "r²SCAN+rVV10": 0.15, "HSE06-D3(BJ)": 0.17, "rev-vdW-DF2": 0.13, "RPBE": 0.03, "ωB97M-V": 0.12}], "agreement": {"margin": 0.03, "all methods but RPBE": {"on_each_member's_sign": {"agree": 2, "disagree": 0}, "on_each_pair's_order": {"agree": 0, "disagree": 0, "too_close_to_tell": 1}}, "all methods": {"on_each_member's_sign": {"agree": 1, "disagree": 0, "too_close_to_tell": 1}, "on_each_pair's_order": {"agree": 0, "disagree": 0, "too_close_to_tell": 1}}, "HSE06-D3(BJ) against r²SCAN+rVV10": {"on_each_member's_sign": {"agree": 2, "disagree": 0}, "on_each_pair's_order": {"agree": 0, "disagree": 0, "too_close_to_tell": 1}, "mean_difference": 0.005, "mean_absolute_difference_as_percent_of_the_mean_size": 11.1, "mean_absolute_difference_in_changes_between_members_as_percent_of_their_mean_size": null}, "rev-vdW-DF2 against r²SCAN+rVV10": {"on_each_member's_sign": {"agree": 2, "disagree": 0}, "on_each_pair's_order": {"agree": 0, "disagree": 0, "too_close_to_tell": 1}, "mean_difference": -0.045, "mean_absolute_difference_as_percent_of_the_mean_size": 33.3, "mean_absolute_difference_in_changes_between_members_as_percent_of_their_mean_size": null}, "ωB97M-V against r²SCAN+rVV10": {"on_each_member's_sign": {"agree": 2, "disagree": 0}, "on_each_pair's_order": {"agree": 0, "disagree": 0, "too_close_to_tell": 1}, "mean_difference": -0.01, "mean_absolute_difference_as_percent_of_the_mean_size": 14.8, "mean_absolute_difference_in_changes_between_members_as_percent_of_their_mean_size": null}, "RPBE against r²SCAN+rVV10": {"on_each_member's_sign": {"agree": 1, "disagree": 0, "too_close_to_tell": 1}, "on_each_pair's_order": {"agree": 0, "disagree": 0, "too_close_to_tell": 1}, "mean_difference": -0.09, "mean_absolute_difference_as_percent_of_the_mean_size": 66.7, "mean_absolute_difference_in_changes_between_members_as_percent_of_their_mean_size": null}}}, {"quantity": "the largest rise on the whole way from the reactants to the products, any desorption included, in eV", "methods_and_checks": ["A model of a step in thermal atomic layer etching. Materials and reagents are varied systematically, so this pair needn't be a known or workable etch. A star marks what is bound to the surface. Each gas is the one written molecule, though some would condense or form dimers, as those of Al and Ga do strongly. Plane-wave PAW DFT on slabs in the DFT code, with no zero-point terms. A learned potential proposed the structures, r²SCAN+rVV10 converged them, and any other method is a single point on those. This sort missed our check against the temperatures at which chlorosilanes begin to exchange Cl for F on fluoride powders, which tests only an order. Over 14 cases, the path's highest point over the free reagent in r²SCAN+rVV10 put 16 of 22 like pairs (73%) in the measured order, where the mark was 75% and chance gives 50%. No other reagent or sort of surface was tested. Si(CH₃)₄, which doesn't react, lay above SiCl₄ on 5 of the 5 fluorides that have both values, where the mark was 5 of 6. No single step's measured barrier was found. RPBE has no dispersion term, so can put a state that dispersion binds, as it does a large adsorbed molecule, far too high. The methods' agreement is therefore also counted without it. A search with twice the effort and another seed led DFT to a highest saddle or a product over 0.1 eV lower in 8 of 28 repeated cases (by up to 1.19 eV), and to another sort of outcome in 3. On bare oxides alone, it found a lower one in 4 of 7. "], "members": [{"member": "Br", "note": "F* + BBr₃ → Br* + BFBr₂. B goes to a bridging F of the same In atom. A rearrangement probably hides the desorption's cost, so it may be far too low. In r²SCAN+rVV10 it is the leaving molecule's desorption (with any later settling of the surface), after the exchange, from the most strongly bound state that a separate search found, into which no path was calculated. Along the path alone it's 0.43 eV. No saddle was found on its path. Its own record lists a doubt.", "r²SCAN+rVV10": 1.47, "HSE06-D3(BJ)": 1.5, "rev-vdW-DF2": 1.29, "RPBE": 0.54, "ωB97M-V": 1.43}, {"member": "CH₃", "note": "F* + B(CH₃)₃ → CH₃* + BF(CH₃)₂. B goes to a bridging F of the same In atom. The B–F bond forms before the path's start. Any barrier on the way into that adduct is unknown. In r²SCAN+rVV10 this path's own products lie 0.4 eV above the saddle. In r²SCAN+rVV10 it is the leaving molecule's desorption (with any later settling of the surface), after the exchange, from the most strongly bound state that a separate search found, into which no path was calculated. Along the path alone it's 0.78 eV.", "r²SCAN+rVV10": 1.13, "HSE06-D3(BJ)": 1.05, "rev-vdW-DF2": 0.91, "RPBE": 0.49, "ωB97M-V": 1.1}, {"member": "Cl", "note": "F* + BCl₃ → Cl* + BFCl₂. B goes to a bridging F of the same In atom. DFT also followed a path whose top lies 0.59 eV lower. In r²SCAN+rVV10 it is the leaving molecule's desorption (with any later settling of the surface), after the exchange, from the most strongly bound state that a separate search found, into which no path was calculated. Along the path alone it's 0.33 eV. Its own record lists a doubt.", "r²SCAN+rVV10": 1.25, "HSE06-D3(BJ)": 1.24, "rev-vdW-DF2": 1.06, "RPBE": 0.4, "ωB97M-V": 1.21}], "agreement": {"margin": 0.03, "all methods but RPBE": {"on_each_member's_sign": {"agree": 3, "disagree": 0}, "on_each_pair's_order": {"agree": 3, "disagree": 0}}, "all methods": {"on_each_member's_sign": {"agree": 3, "disagree": 0}, "on_each_pair's_order": {"agree": 2, "disagree": 1}}, "HSE06-D3(BJ) against r²SCAN+rVV10": {"on_each_member's_sign": {"agree": 3, "disagree": 0}, "on_each_pair's_order": {"agree": 3, "disagree": 0}, "mean_difference": -0.02, "mean_absolute_difference_as_percent_of_the_mean_size": 3.1, "mean_absolute_difference_in_changes_between_members_as_percent_of_their_mean_size": 32.4}, "rev-vdW-DF2 against r²SCAN+rVV10": {"on_each_member's_sign": {"agree": 3, "disagree": 0}, "on_each_pair's_order": {"agree": 3, "disagree": 0}, "mean_difference": -0.197, "mean_absolute_difference_as_percent_of_the_mean_size": 15.3, "mean_absolute_difference_in_changes_between_members_as_percent_of_their_mean_size": 11.8}, "ωB97M-V against r²SCAN+rVV10": {"on_each_member's_sign": {"agree": 3, "disagree": 0}, "on_each_pair's_order": {"agree": 3, "disagree": 0}, "mean_difference": -0.0367, "mean_absolute_difference_as_percent_of_the_mean_size": 2.9, "mean_absolute_difference_in_changes_between_members_as_percent_of_their_mean_size": 2.9}, "RPBE against r²SCAN+rVV10": {"on_each_member's_sign": {"agree": 3, "disagree": 0}, "on_each_pair's_order": {"agree": 2, "disagree": 1}, "mean_difference": -0.807, "mean_absolute_difference_as_percent_of_the_mean_size": 62.9, "mean_absolute_difference_in_changes_between_members_as_percent_of_their_mean_size": 85.3}}}, {"quantity": "the saddle's energy from the gas, in eV", "methods_and_checks": ["A model of a step in thermal atomic layer etching. Materials and reagents are varied systematically, so this pair needn't be a known or workable etch. A star marks what is bound to the surface. Each gas is the one written molecule, though some would condense or form dimers, as those of Al and Ga do strongly. Plane-wave PAW DFT on slabs in the DFT code, with no zero-point terms. A learned potential proposed the structures, r²SCAN+rVV10 converged them, and any other method is a single point on those. This sort missed our check against the temperatures at which chlorosilanes begin to exchange Cl for F on fluoride powders, which tests only an order. Over 14 cases, the path's highest point over the free reagent in r²SCAN+rVV10 put 16 of 22 like pairs (73%) in the measured order, where the mark was 75% and chance gives 50%. No other reagent or sort of surface was tested. Si(CH₃)₄, which doesn't react, lay above SiCl₄ on 5 of the 5 fluorides that have both values, where the mark was 5 of 6. No single step's measured barrier was found. RPBE has no dispersion term, so can put a state that dispersion binds, as it does a large adsorbed molecule, far too high. The methods' agreement is therefore also counted without it. A search with twice the effort and another seed led DFT to a highest saddle or a product over 0.1 eV lower in 8 of 28 repeated cases (by up to 1.19 eV), and to another sort of outcome in 3. On bare oxides alone, it found a lower one in 4 of 7. "], "members": [{"member": "Br", "note": "F* + BBr₃ → Br* + BFBr₂. B goes to a bridging F of the same In atom. The path rises with no saddle."}, {"member": "CH₃", "note": "F* + B(CH₃)₃ → CH₃* + BF(CH₃)₂. B goes to a bridging F of the same In atom. The B–F bond forms before the path's start. Any barrier on the way into that adduct is unknown. In r²SCAN+rVV10 this path's own products lie 0.4 eV above the saddle.", "r²SCAN+rVV10": -0.31, "HSE06-D3(BJ)": -0.28, "rev-vdW-DF2": -0.29, "RPBE": 0.49, "ωB97M-V": -0.2}, {"member": "Cl", "note": "F* + BCl₃ → Cl* + BFCl₂. B goes to a bridging F of the same In atom. DFT also followed a path whose top lies 0.59 eV lower. Its own record lists a doubt.", "r²SCAN+rVV10": -0.39, "HSE06-D3(BJ)": -0.35, "rev-vdW-DF2": -0.25, "RPBE": 0.36, "ωB97M-V": -0.38}], "agreement": {"margin": 0.03, "all methods but RPBE": {"on_each_member's_sign": {"agree": 2, "disagree": 0}, "on_each_pair's_order": {"agree": 0, "disagree": 1}}, "all methods": {"on_each_member's_sign": {"agree": 0, "disagree": 2}, "on_each_pair's_order": {"agree": 0, "disagree": 1}}, "HSE06-D3(BJ) against r²SCAN+rVV10": {"on_each_member's_sign": {"agree": 2, "disagree": 0}, "on_each_pair's_order": {"agree": 1, "disagree": 0}, "mean_difference": 0.035, "mean_absolute_difference_as_percent_of_the_mean_size": 10.0, "mean_absolute_difference_in_changes_between_members_as_percent_of_their_mean_size": 12.5}, "rev-vdW-DF2 against r²SCAN+rVV10": {"on_each_member's_sign": {"agree": 2, "disagree": 0}, "on_each_pair's_order": {"agree": 0, "disagree": 1}, "mean_difference": 0.08, "mean_absolute_difference_as_percent_of_the_mean_size": 22.9, "mean_absolute_difference_in_changes_between_members_as_percent_of_their_mean_size": 150.0}, "ωB97M-V against r²SCAN+rVV10": {"on_each_member's_sign": {"agree": 2, "disagree": 0}, "on_each_pair's_order": {"agree": 1, "disagree": 0}, "mean_difference": 0.06, "mean_absolute_difference_as_percent_of_the_mean_size": 17.1, "mean_absolute_difference_in_changes_between_members_as_percent_of_their_mean_size": 125.0}, "RPBE against r²SCAN+rVV10": {"on_each_member's_sign": {"agree": 0, "disagree": 2}, "on_each_pair's_order": {"agree": 1, "disagree": 0}, "mean_difference": 0.775, "mean_absolute_difference_as_percent_of_the_mean_size": 221.4, "mean_absolute_difference_in_changes_between_members_as_percent_of_their_mean_size": 62.5}}}, {"quantity": "the adsorption energy, in eV", "methods_and_checks": ["A model of a step in thermal atomic layer etching. Materials and reagents are varied systematically, so this pair needn't be a known or workable etch. A star marks what is bound to the surface. Each gas is the one written molecule, though some would condense or form dimers, as those of Al and Ga do strongly. Plane-wave PAW DFT on slabs in the DFT code, with no zero-point terms. A learned potential proposed the structures, r²SCAN+rVV10 converged them, and any other method is a single point on those. This sort missed our check against the temperatures at which chlorosilanes begin to exchange Cl for F on fluoride powders, which tests only an order. Over 14 cases, the path's highest point over the free reagent in r²SCAN+rVV10 put 16 of 22 like pairs (73%) in the measured order, where the mark was 75% and chance gives 50%. No other reagent or sort of surface was tested. Si(CH₃)₄, which doesn't react, lay above SiCl₄ on 5 of the 5 fluorides that have both values, where the mark was 5 of 6. No single step's measured barrier was found. RPBE has no dispersion term, so can put a state that dispersion binds, as it does a large adsorbed molecule, far too high. The methods' agreement is therefore also counted without it. A search with twice the effort and another seed led DFT to a highest saddle or a product over 0.1 eV lower in 8 of 28 repeated cases (by up to 1.19 eV), and to another sort of outcome in 3. On bare oxides alone, it found a lower one in 4 of 7. "], "members": [{"member": "Br", "note": "F* + BBr₃ → Br* + BFBr₂. The gas is bound as an adduct, by its B to the surface's F. Its own record lists a doubt.", "r²SCAN+rVV10": -1.62, "HSE06-D3(BJ)": -1.7, "rev-vdW-DF2": -1.49, "RPBE": -0.71, "ωB97M-V": -1.55}, {"member": "CH₃", "note": "F* + B(CH₃)₃ → CH₃* + BF(CH₃)₂. The gas is bound as an adduct, by its B to the surface's F.", "r²SCAN+rVV10": -0.43, "HSE06-D3(BJ)": -0.39, "rev-vdW-DF2": -0.34, "RPBE": 0.42, "ωB97M-V": -0.33}, {"member": "Cl", "note": "F* + BCl₃ → Cl* + BFCl₂. The gas is bound as an adduct, by its B to the surface's F. Its own record lists a doubt.", "r²SCAN+rVV10": -1.2, "HSE06-D3(BJ)": -1.23, "rev-vdW-DF2": -1.02, "RPBE": -0.3, "ωB97M-V": -1.2}], "agreement": {"margin": 0.03, "all methods but RPBE": {"on_each_member's_sign": {"agree": 3, "disagree": 0}, "on_each_pair's_order": {"agree": 3, "disagree": 0}}, "all methods": {"on_each_member's_sign": {"agree": 2, "disagree": 1}, "on_each_pair's_order": {"agree": 3, "disagree": 0}}, "HSE06-D3(BJ) against r²SCAN+rVV10": {"on_each_member's_sign": {"agree": 3, "disagree": 0}, "on_each_pair's_order": {"agree": 3, "disagree": 0}, "mean_difference": -0.0233, "mean_absolute_difference_as_percent_of_the_mean_size": 4.6, "mean_absolute_difference_in_changes_between_members_as_percent_of_their_mean_size": 10.1}, "rev-vdW-DF2 against r²SCAN+rVV10": {"on_each_member's_sign": {"agree": 3, "disagree": 0}, "on_each_pair's_order": {"agree": 3, "disagree": 0}, "mean_difference": 0.133, "mean_absolute_difference_as_percent_of_the_mean_size": 12.3, "mean_absolute_difference_in_changes_between_members_as_percent_of_their_mean_size": 7.6}, "ωB97M-V against r²SCAN+rVV10": {"on_each_member's_sign": {"agree": 3, "disagree": 0}, "on_each_pair's_order": {"agree": 3, "disagree": 0}, "mean_difference": 0.0567, "mean_absolute_difference_as_percent_of_the_mean_size": 5.2, "mean_absolute_difference_in_changes_between_members_as_percent_of_their_mean_size": 8.4}, "RPBE against r²SCAN+rVV10": {"on_each_member's_sign": {"agree": 2, "disagree": 1}, "on_each_pair's_order": {"agree": 3, "disagree": 0}, "mean_difference": 0.887, "mean_absolute_difference_as_percent_of_the_mean_size": 81.8, "mean_absolute_difference_in_changes_between_members_as_percent_of_their_mean_size": 5.0}}}, {"quantity": "the reaction energy, in eV", "methods_and_checks": ["A model of a step in thermal atomic layer etching. Materials and reagents are varied systematically, so this pair needn't be a known or workable etch. A star marks what is bound to the surface. Each gas is the one written molecule, though some would condense or form dimers, as those of Al and Ga do strongly. Plane-wave PAW DFT on slabs in the DFT code, with no zero-point terms. A learned potential proposed the structures, r²SCAN+rVV10 converged them, and any other method is a single point on those. This sort missed our check against the temperatures at which chlorosilanes begin to exchange Cl for F on fluoride powders, which tests only an order. Over 14 cases, the path's highest point over the free reagent in r²SCAN+rVV10 put 16 of 22 like pairs (73%) in the measured order, where the mark was 75% and chance gives 50%. No other reagent or sort of surface was tested. Si(CH₃)₄, which doesn't react, lay above SiCl₄ on 5 of the 5 fluorides that have both values, where the mark was 5 of 6. No single step's measured barrier was found. RPBE has no dispersion term, so can put a state that dispersion binds, as it does a large adsorbed molecule, far too high. The methods' agreement is therefore also counted without it. A search with twice the effort and another seed led DFT to a highest saddle or a product over 0.1 eV lower in 8 of 28 repeated cases (by up to 1.19 eV), and to another sort of outcome in 3. On bare oxides alone, it found a lower one in 4 of 7. "], "members": [{"member": "Br", "note": "F* + BBr₃ → Br* + BFBr₂. Its own record lists a doubt.", "r²SCAN+rVV10": -1.19, "HSE06-D3(BJ)": -1.27, "rev-vdW-DF2": -1.18, "RPBE": -0.99, "ωB97M-V": -1.21}, {"member": "CH₃", "note": "F* + B(CH₃)₃ → CH₃* + BF(CH₃)₂.", "r²SCAN+rVV10": 0.05, "HSE06-D3(BJ)": -0.08, "rev-vdW-DF2": -0.23, "RPBE": -0.17, "ωB97M-V": 0.0}, {"member": "Cl", "note": "F* + BCl₃ → Cl* + BFCl₂. Its own record lists a doubt.", "r²SCAN+rVV10": -0.92, "HSE06-D3(BJ)": -0.98, "rev-vdW-DF2": -0.9, "RPBE": -0.75, "ωB97M-V": -0.95}], "agreement": {"margin": 0.03, "all methods but RPBE": {"on_each_member's_sign": {"agree": 2, "disagree": 1}, "on_each_pair's_order": {"agree": 3, "disagree": 0}}, "all methods": {"on_each_member's_sign": {"agree": 2, "disagree": 1}, "on_each_pair's_order": {"agree": 3, "disagree": 0}}, "HSE06-D3(BJ) against r²SCAN+rVV10": {"on_each_member's_sign": {"agree": 2, "disagree": 1}, "on_each_pair's_order": {"agree": 3, "disagree": 0}, "mean_difference": -0.09, "mean_absolute_difference_as_percent_of_the_mean_size": 12.5, "mean_absolute_difference_in_changes_between_members_as_percent_of_their_mean_size": 5.6}, "rev-vdW-DF2 against r²SCAN+rVV10": {"on_each_member's_sign": {"agree": 2, "disagree": 1}, "on_each_pair's_order": {"agree": 3, "disagree": 0}, "mean_difference": -0.0833, "mean_absolute_difference_as_percent_of_the_mean_size": 14.4, "mean_absolute_difference_in_changes_between_members_as_percent_of_their_mean_size": 24.2}, "ωB97M-V against r²SCAN+rVV10": {"on_each_member's_sign": {"agree": 2, "disagree": 0, "too_close_to_tell": 1}, "on_each_pair's_order": {"agree": 3, "disagree": 0}, "mean_difference": -0.0333, "mean_absolute_difference_as_percent_of_the_mean_size": 4.6, "mean_absolute_difference_in_changes_between_members_as_percent_of_their_mean_size": 2.4}, "RPBE against r²SCAN+rVV10": {"on_each_member's_sign": {"agree": 2, "disagree": 1}, "on_each_pair's_order": {"agree": 3, "disagree": 0}, "mean_difference": 0.05, "mean_absolute_difference_as_percent_of_the_mean_size": 27.3, "mean_absolute_difference_in_changes_between_members_as_percent_of_their_mean_size": 33.9}}}]}